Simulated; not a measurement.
{"formula": "C8H8N2Br2", "space_group": "C2/m", "property": "refractive index and optical absorption", "method": {"name": "r²SCAN+rVV10 by independent particles, moved to HSE06's gap, without excitons, local fields, phonons or spin–orbit coupling", "program": "dft", "known_error": "In our tests on three crystals of molecules or rare-gas atoms the refractive index was 6 to 9% too high, partly because their relaxed cells are denser than the measured ones."}, "notes": ["Local fields, which are strong in a molecule or a molecular ion, would lower the index most along its bonds, and can halve the birefringence.", "The onsets rest on HSE06's gap, which is too narrow in such crystals, and leave out excitons, which lower a real edge and so take back much of that error, or reverse it. In our two tests, that gap lay 0.3 and 0.4 eV above the measured edge of absorption.", "Coordinates of k are in the reciprocal axes of the conventional cell.", "The remaining notes are on the crystal's structure and ground state.", "In a crystal of molecules, the gap in r²SCAN+rVV10 was typically 35 to 45% narrower than by G₀W₀ in our tests."], "caution": "Some of these results are doubtful; see the notes after them.", "structure": {"cell": {"a": 11.804, "b": 6.684, "c": 6.339, "beta": 111.48}, "sites": [["C", "4i", 0.1083, 0, 0.21], ["C", "4i", 0.2133, 0, 0.1416], ["C", "8j", 0.0314, 0.189, 0.1291], ["H", "8j", 0.0358, 0.1929, 0.7898], ["H", "8j", 0.0883, 0.3219, 0.1817], ["N", "4i", 0.294, 0, 0.0798], ["Br", "4i", 0.1774, 0, 0.5477]], "relaxed_in": "r²SCAN+rVV10", "starting_structure": "a measured one from the Crystallography Open Database"}, "values": {"refractive_index_at_long_wavelengths": 1.72, "electronic_permittivity": 2.97, "refractive_index_at_589_nm": 1.75, "refractive_index_at_589_nm_by_polarisation": {"along b": 1.6, "nearly perpendicular to the bc plane": 1.74, "at 9° from c": 1.89}, "birefringence_at_long_wavelengths": 0.266, "birefringence_at_589_nm": 0.29, "abbe_number": 41, "onset_of_direct_absorption_at_1_per_μm_eV": 5.48, "onset_above_band_gap_eV": 0.35, "onset_of_direct_absorption_at_10_per_μm_eV": 6.02, "direct_absorption_at_589_nm_per_μm": 0, "efficiency_of_an_ideal_solar_cell_0.5_μm_thick_by_direct_absorption_percent": 0.0}, "ground_state": {"method": "r²SCAN+rVV10", "program": "dft", "energy_above_hull_meV_per_atom": 378, "magnetic_order": "none"}, "notes_on_the_results": {"notes": ["Every transition is moved up by 1.02 eV, which makes the least direct gap 5.17 eV, as in HSE06. The band gap in HSE06 is 5.12 eV, and without phonons nothing is absorbed between the two.", "The transition across r²SCAN+rVV10's least direct gap, at a point near k = (0.48, 0, 0.06), is forbidden or nearly so: its Kane energy 2|p|²/m is under 0.01 eV. The first transition at that point whose mean Kane energy is 1 eV or more lies 1.10 eV higher.", "Direct absorption that is under 1 per μm, but can still matter in a thick piece, begins at the least direct gap of 5.17 eV.", "Some polarisation reaches 1 per μm at 5.40 eV, and at 5.75 eV all of them do, a spread of 0.35 eV. The first polarisation lies at 45° from c and the last at 13° from a, 79° apart.", "Up to 12 eV, the mean ε₂, smoothed by 0.1 eV, has peaks of 2.5 at 6.5 eV, 2.5 at 7.3 eV, 3.1 at 8.6 eV and 4.0 at 9.1 eV.", "Spin–orbit coupling, which is left out, narrows the band gap by 0.08 eV, and may move the onsets by as much.", "The remaining notes are on the crystal's structure and ground state.", "Its volume ends 5% smaller than in the measured structure from which it began. The calculation leaves out thermal and zero-point expansion."]}, "run_times": {"this_property": ["HSE06 single point with band energies (20 atoms, 24 k-points, bands at 7 k-points): 10 s on 16 vCPUs (Intel Xeon).", "r²SCAN+rVV10 single point with independent-particle optics (20 atoms, 72 k-points, 86 bands, k·p interpolation between the k-points): 48 s on 4 vCPUs (AMD EPYC).", "r²SCAN+rVV10 single point with independent-particle optics (20 atoms, 72 k-points, 1 k-point for the optics, 33 empty bands): 26 s on 4 vCPUs (AMD EPYC).", "Together these used 7.6 vCPU-minutes."]}}